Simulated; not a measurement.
{"material": "GaN with B on 2.08% of the cation sites, stress-free", "series": ["Wurtzites with 1 B on cation sites, in a cell of 48 formula units, stress-free: the host changes", "GaN with n B on cation sites, in a cell of 48 formula units, stress-free: the number n changes"], "method": "Plane-wave PAW DFT in our DFT code, with static nuclei, in a neutral periodic cell of 48 formula units, Ga47BN48. Structures were searched with the learned potential PET-MAD, which also proposed the steps, and relaxed on r²SCAN+rVV10's forces at the k-point (¼, ¼, ¼). Values in r²SCAN, PBEsol and LDA are each relaxed again in that functional, on its own lattice, and HSE06's are single points on the r²SCAN+rVV10 structures. Energies, gaps and charges are taken on four k-points that include Γ, after a search for lower electronic states, which also tries spin in the main method, and in the others if the gap is narrow. A gap is between the last filled and the first empty level there, a defect's included. The smooth cutoff is centred at 570 eV, or 510 eV in HSE06. The cell's size and c/a are free, and it keeps its hexagonal or cubic shape. The cations are in one fixed quasi-random arrangement. Coordinations are Hoppe's effective ones, with their weighted bond lengths. The layered structure is the wurtzite's own cell, relaxed with each column's mean buckling held at zero, so it needn't be a minimum. Rock salt and zinc blende have a quasi-random arrangement of their own. Two cells' levels are lined up by the mean electrostatic potential at their N atoms. There is no vibrational, surface or interface energy.", "known_errors": ["The checks against measurements give mean differences, for r²SCAN+rVV10 unless another method is named. Our marks were set beforehand. A value's is in brackets, and changes between compositions or stresses have to be within 50% of their size, with 80% going the right way.", "The lattice constant a, against AlScN and GaScN films: 0.8% off on 13 values (mark 1%); the changes are 31% off; 9 of 9 go the right way. This met our marks.", "The ratio c/a, against AlScN, AlBN, GaScN and ZnMgO films: 0.9% off on 20 values (mark 1.5%); the changes are 33% off; 12 of 12 go the right way. This met our marks.", "The HSE06 gap, against AlScN, AlBN, AlYN and ZnMgO films: 12% off on 13 values (mark 10%); the changes are 39% off; 7 of 8 go the right way. This missed our marks.", "The dopant's share past which rock salt is lower than wurtzite, against where it first appears in films: 33% off on 4 values (mark 25%). This missed our marks. It's 49% against 35 to 40% in AlScN, 37% against 58% in ZnMgO, and 19% against 30% in AlCrN.", "Other dopants weren't checked, nor the effects of vacancies or strain.", "VASP's r²SCAN+rVV10 differs by 1% on 7 energies (of 339 meV per formula unit on average).", "In undoped crystals, on 33 energies (of 350 meV per formula unit on average), the differences from the RPA are 3% for r²SCAN+rVV10, 5% for r²SCAN, 9% for PBEsol, 6% for LDA and 4% for HSE06.", "A doped cell's stress-free phases are searched twice, the second time harder. So a lower form may remain.", "Another quasi-random arrangement of the dopants changed 36 energies between phases by 5% on average, and 27 meV per formula unit at most."], "energy_over_the_wurtzite_phase_meV_per_formula_unit": {"layered hexagonal (held flat)": {"r²SCAN+rVV10": 481.3, "r²SCAN": 483.8, "PBEsol": 460.6, "LDA": 480.4, "HSE06": 479.5, "methods_agree_on_the_sign": "yes"}, "rock salt": {"r²SCAN+rVV10": 886.9, "r²SCAN": 938.2, "PBEsol": 855.0, "LDA": 877.5, "HSE06": 946.8, "methods_agree_on_the_sign": "yes"}, "zinc blende": {"r²SCAN+rVV10": 12.0, "r²SCAN": 12.4, "PBEsol": 10.1, "LDA": 9.2, "HSE06": 17.2, "methods_agree_on_the_sign": "yes"}}, "lowest_of_these": {"r²SCAN+rVV10": "wurtzite", "r²SCAN": "wurtzite", "PBEsol": "wurtzite", "LDA": "wurtzite", "HSE06": "wurtzite"}, "changes": {"from": "GaN, stress-free", "the layered hexagonal (held flat) phase's energy over the wurtzite phase's, in meV per formula unit": {"r²SCAN+rVV10": -8.9, "r²SCAN": -11.6, "PBEsol": -7.5, "LDA": -6.6, "HSE06": -10.2, "methods_agree_on_the_sign": "yes"}, "the rock salt phase's energy over the wurtzite phase's, in meV per formula unit": {"r²SCAN+rVV10": -4.4, "r²SCAN": -8.9, "PBEsol": -5.5, "LDA": -3.1, "HSE06": -8.3, "methods_agree_on_the_sign": "yes"}, "the zinc blende phase's energy over the wurtzite phase's, in meV per formula unit": {"r²SCAN+rVV10": -1.7, "r²SCAN": -1.6, "PBEsol": -1.5, "LDA": -1.6, "HSE06": -1.7, "methods_agree_on_the_sign": "too close to tell"}, "the wurtzite phase's gap, in eV": {"r²SCAN+rVV10": 0.05, "r²SCAN": 0.05, "PBEsol": 0.05, "LDA": 0.05, "HSE06": 0.06, "methods_agree_on_the_sign": "yes"}, "the wurtzite phase's last filled and first empty levels, in eV": {"HSE06": [0.01, 0.06]}}, "phases": {"wurtzite": {"search": "PET-MAD relaxed 51 starts, of which 51 kept this phase, and r²SCAN+rVV10 refined 2.", "r²SCAN+rVV10": {"a_A": 3.164, "c_A": 5.154, "c_over_a": 1.629, "mean_u": 0.3767, "least_and_most_buckling_of_a_column_A": [0.61, 0.78], "volume_per_cation_site_A3": 22.34, "by_element": {"Ga": {"coordination": 4.0, "bond_A": 1.942, "bader_charge_e": 1.67}, "B": {"coordination": 4.0, "bond_A": 1.661, "bader_charge_e": 2.2}, "N": {"coordination": 3.9, "bond_A": 1.93, "bader_charge_e": -1.68}}}, "r²SCAN": {"a_A": 3.171, "c_A": 5.164}, "PBEsol": {"a_A": 3.169, "c_A": 5.165}, "LDA": {"a_A": 3.14, "c_A": 5.12}, "gap_eV": {"r²SCAN+rVV10": 2.42, "r²SCAN": 2.41, "PBEsol": 1.94, "LDA": 2.18, "HSE06": 3.32}}, "layered hexagonal (held flat)": {"r²SCAN+rVV10": {"a_A": 3.276, "c_A": 4.774, "c_over_a": 1.457, "mean_u": 0.5, "least_and_most_buckling_of_a_column_A": [0.0, 0.0], "volume_per_cation_site_A3": 22.19, "by_element": {"Ga": {"coordination": 3.4, "bond_A": 1.924, "bader_charge_e": 1.7}, "B": {"coordination": 3.0, "bond_A": 1.525, "bader_charge_e": 2.26}, "N": {"coordination": 3.3, "bond_A": 1.898, "bader_charge_e": -1.72}}}, "r²SCAN": {"a_A": 3.276, "c_A": 4.828}, "PBEsol": {"a_A": 3.282, "c_A": 4.79}, "LDA": {"a_A": 3.255, "c_A": 4.737}, "gap_eV": {"r²SCAN+rVV10": 2.0, "r²SCAN": 1.98, "PBEsol": 1.51, "LDA": 1.78, "HSE06": 2.84}, "last_filled_and_first_empty_levels'_shifts_from_the_wurtzite_phase_eV": {"HSE06": [0.4, -0.08]}}, "rock salt": {"search": "PET-MAD relaxed 51 starts, of which 51 kept this phase, and r²SCAN+rVV10 refined 2.", "r²SCAN+rVV10": {"a_A": 4.214, "volume_per_cation_site_A3": 18.7, "by_element": {"Ga": {"coordination": 5.9, "bond_A": 2.1, "bader_charge_e": 1.76}, "B": {"coordination": 3.0, "bond_A": 1.489, "bader_charge_e": 2.26}, "N": {"coordination": 5.5, "bond_A": 2.06, "bader_charge_e": -1.77}}}, "r²SCAN": {"a_A": 4.223}, "PBEsol": {"a_A": 4.226}, "LDA": {"a_A": 4.187}, "gap_eV": {"r²SCAN+rVV10": 1.29, "r²SCAN": 1.27, "PBEsol": 0.69, "LDA": 0.72, "HSE06": 2.06}, "last_filled_and_first_empty_levels'_shifts_from_the_wurtzite_phase_eV": {"HSE06": [0.16, -1.1]}}, "zinc blende": {"search": "PET-MAD relaxed 51 starts, of which 51 kept this phase, and r²SCAN+rVV10 refined 2.", "r²SCAN+rVV10": {"a_A": 4.471, "volume_per_cation_site_A3": 22.34, "by_element": {"Ga": {"coordination": 4.0, "bond_A": 1.943, "bader_charge_e": 1.65}, "B": {"coordination": 4.0, "bond_A": 1.656, "bader_charge_e": 2.2}, "N": {"coordination": 3.9, "bond_A": 1.93, "bader_charge_e": -1.67}}}, "r²SCAN": {"a_A": 4.48}, "PBEsol": {"a_A": 4.479}, "LDA": {"a_A": 4.438}, "gap_eV": {"r²SCAN+rVV10": 2.24, "r²SCAN": 2.24, "PBEsol": 1.78, "LDA": 2.01, "HSE06": 3.13}, "last_filled_and_first_empty_levels'_shifts_from_the_wurtzite_phase_eV": {"HSE06": [0.0, -0.19]}}}, "r²SCAN+rVV10_structure_of_the_wurtzite_phase": {"cell_A": [[9.492, 0.0, 0.0], [0.0, 10.96, 0.0], [0.0, 0.0, 10.308]], "fractional_positions": {"Ga": "0.0015 0.9992 0.9999; 0.1684 0.2485 0.9998; 0.0000 0.1665 0.2496; 0.1674 0.4154 0.2504; 0.0052 0.0010 0.5000; 0.1692 0.2431 0.5003; 0.9997 0.1666 0.7506; 0.1669 0.4157 0.7502; 0.0006 0.5001 0.0005; 0.1671 0.7520 0.9998; 0.0010 0.6676 0.2504; 0.1712 0.9191 0.2553; 0.0026 0.5004 0.5000; 0.1719 0.7553 0.5003; 0.0007 0.6672 0.7501; 0.1698 0.9185 0.7427; 0.3333 0.9999 0.9979; 0.4983 0.2486 0.9998; 0.3333 0.1615 0.2552; 0.4992 0.4154 0.2504; 0.4975 0.2432 0.5003; 0.3333 0.1631 0.7431; 0.4998 0.4158 0.7502; 0.3334 0.4999 0.0002; 0.4996 0.7520 0.9998; 0.3333 0.6669 0.2497; 0.4953 0.9192 0.2553; 0.3333 0.4989 0.5005; 0.4948 0.7553 0.5003; 0.3333 0.6665 0.7507; 0.4968 0.9185 0.7428; 0.6652 0.9992 0.9999; 0.8334 0.2503 0.0002; 0.6666 0.1665 0.2497; 0.8333 0.4174 0.2506; 0.6615 0.0011 0.5000; 0.8334 0.2509 0.5003; 0.6669 0.1666 0.7506; 0.8333 0.4175 0.7499; 0.6661 0.5001 0.0006; 0.8334 0.7498 0.0003; 0.6656 0.6677 0.2504; 0.8333 0.9165 0.2503; 0.6641 0.5005 0.5000; 0.8334 0.7503 0.5005; 0.6659 0.6672 0.7501; 0.8333 0.9168 0.7500", "B": "0.3336 0.0004 0.5004", "N": "0.0020 0.9988 0.1900; 0.1691 0.2481 0.1897; 0.9992 0.1668 0.4378; 0.1685 0.4120 0.4390; 0.9997 0.0003 0.6879; 0.1664 0.2493 0.6881; 0.0001 0.1664 0.9393; 0.1668 0.4158 0.9389; 0.0010 0.5002 0.1894; 0.1672 0.7527 0.1896; 0.0034 0.6699 0.4392; 0.1898 0.9288 0.4468; 0.0008 0.5003 0.6885; 0.1674 0.7501 0.6880; 0.0007 0.6670 0.9389; 0.1679 0.9176 0.9329; 0.3333 0.9998 0.1844; 0.4976 0.2481 0.1897; 0.3333 0.1423 0.4468; 0.4980 0.4121 0.4390; 0.3334 0.0000 0.6616; 0.5003 0.2493 0.6881; 0.3333 0.1649 0.9330; 0.4998 0.4158 0.9389; 0.3333 0.5001 0.1886; 0.4995 0.7528 0.1897; 0.3333 0.6656 0.4379; 0.4767 0.9288 0.4469; 0.3333 0.4998 0.6890; 0.4993 0.7502 0.6881; 0.3333 0.6669 0.9393; 0.4986 0.9176 0.9329; 0.6647 0.9988 0.1900; 0.8333 0.2504 0.1886; 0.6673 0.1669 0.4378; 0.8333 0.4189 0.4391; 0.6669 0.0002 0.6879; 0.8333 0.2505 0.6889; 0.6665 0.1664 0.9393; 0.8333 0.4173 0.9387; 0.6657 0.5002 0.1894; 0.8333 0.7496 0.1888; 0.6631 0.6699 0.4392; 0.8333 0.9175 0.4392; 0.6659 0.5003 0.6885; 0.8334 0.7499 0.6889; 0.6658 0.6671 0.9389; 0.8333 0.9169 0.9391"}}, "run_times": ["one phase's search with PET-MAD, and its r²SCAN+rVV10 relaxations in our DFT code, 3 runs (96 atoms): 127 to 171 s each on 4 vCPUs (AMD EPYC).", "one phase's search with PET-MAD, and its r²SCAN+rVV10 relaxations in our DFT code, 3 runs (96 atoms): 97 to 148 s each on 8 vCPUs (AMD EPYC).", "one route's r²SCAN+rVV10 relaxations and elastic bands in our DFT code, with starts and steps from PET-MAD (96 atoms): 700 s on 4 vCPUs (AMD EPYC).", "r²SCAN+rVV10 single points in our DFT code, with a search for lower electronic states and Bader charges (96 atoms): 378 s on 8 vCPUs (AMD EPYC).", "the phases, bands and saddle relaxed again in r²SCAN, in our DFT code, with steps from PET-MAD (96 atoms): 708 s on 8 vCPUs (AMD EPYC).", "r²SCAN single points in our DFT code, with a search for lower electronic states (96 atoms): 47 s on 16 vCPUs (AMD EPYC).", "the phases, bands and saddle relaxed again in PBEsol, in our DFT code, with steps from PET-MAD (96 atoms): 478 s on 4 vCPUs (AMD EPYC).", "PBEsol single points in our DFT code, with a search for lower electronic states (96 atoms): 93 s on 16 vCPUs (AMD EPYC).", "the phases, bands and saddle relaxed again in LDA, in our DFT code, with steps from PET-MAD (96 atoms): 404 s on 4 vCPUs (AMD EPYC).", "LDA single points in our DFT code, with a search for lower electronic states (96 atoms): 36 s on 16 vCPUs (AMD EPYC).", "HSE06 single points in our DFT code, with a search for lower electronic states (96 atoms): 58 s on one H100."]}